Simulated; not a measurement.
{"material": "amorphous Hf₅₇Al₄₃ oxynitride with 22% N", "nominal_atomic_percent": {"Al": 16.49, "Hf": 21.85, "N": 13.56, "O": 48.09}, "how_its_cells_were_made": "The learned potential PET-MAD-S 1.6 cooled 6 melts of about 100 atoms (starting temperature 4000 to 4500 K) at 88 to 99 K/ps, with its pressure corrected to DFT's, to 45% of their starting temperature, and then to 300 K in a few ps. VASP, in r²SCAN+rVV10 without spin, then relaxed each glass's atoms and volume at 0 K. Springs kept the hot anions from pairing. So fast a quench leaves more disorder than a real glass has, and the composition may really crystallise or unmix.", "cell": "Number 4 of 6. One cell's values scatter about the glass's.", "atoms_in_the_cell": {"Al": 17, "Hf": 21, "N": 13, "O": 48}, "structure": {"method": "A learned potential's quench, last relaxed in r²SCAN+rVV10 by our DFT code.", "cubic_cell_side_angstrom": 10.511, "positions_angstrom": {"Al": [[3.5, 7.93, 8.3], [1.37, 0.9, 1.04], [5.18, 8.77, 5.73], [2.3, 8.2, 5.18], [5.14, 7.74, 3.12], [6.29, 3.94, 6.0], [4.04, 4.77, 7.97], [9.35, 6.84, 1.82], [1.88, 7.0, 0.57], [7.11, 6.08, 3.84], [8.98, 1.38, 2.75], [4.7, 5.0, 0.9], [1.32, 5.86, 8.07], [6.84, 4.78, 9.1], [3.8, 9.2, 0.37], [6.58, 7.19, 0.8], [0.99, 2.7, 2.94]], "Hf": [[0.46, 1.77, 8.58], [9.07, 3.42, 0.89], [4.08, 2.65, 3.27], [9.27, 6.87, 9.47], [3.09, 10.03, 3.04], [7.42, 1.81, 8.29], [8.98, 3.36, 5.05], [1.64, 5.46, 3.01], [4.12, 2.04, 10.06], [9.92, 6.42, 5.32], [1.75, 3.5, 5.94], [5.98, 9.57, 8.89], [6.36, 0.32, 1.74], [1.83, 4.18, 10.39], [0.55, 0.5, 5.36], [6.94, 6.69, 6.9], [8.98, 9.44, 7.41], [2.92, 0.15, 7.23], [6.17, 1.11, 5.23], [8.17, 9.08, 3.98], [9.16, 9.9, 0.21]], "N": [[2.36, 3.73, 3.84], [5.84, 4.92, 7.54], [4.65, 0.39, 0.73], [8.75, 7.05, 3.53], [7.43, 2.47, 6.38], [5.36, 2.99, 4.74], [2.87, 5.57, 1.31], [7.72, 5.1, 5.34], [3.87, 4.1, 9.71], [8.4, 7.87, 0.59], [1.62, 9.65, 4.39], [0.08, 4.57, 5.02], [5.91, 6.24, 2.36]], "O": [[10.43, 3.19, 9.93], [1.4, 6.82, 4.63], [5.46, 8.28, 10.4], [7.25, 10.28, 10.3], [4.83, 0.68, 3.46], [2.66, 8.58, 6.86], [8.99, 5.43, 0.7], [0.79, 10.45, 7.31], [4.85, 3.29, 1.54], [0.83, 6.12, 9.8], [3.44, 4.18, 6.46], [3.88, 8.39, 2.03], [0.61, 7.05, 1.81], [7.52, 0.86, 3.68], [3.92, 9.67, 8.82], [3.97, 8.36, 4.47], [0.39, 0.43, 10.18], [8.65, 3.32, 3.01], [2.28, 2.33, 0.49], [8.19, 5.66, 8.34], [6.08, 5.68, 10.38], [8.52, 7.84, 6.06], [6.06, 7.14, 4.96], [2.24, 1.38, 2.78], [9.12, 0.8, 8.58], [4.63, 10.47, 6.2], [10.29, 1.87, 4.09], [1.41, 4.11, 8.12], [2.6, 1.54, 8.63], [2.34, 1.56, 5.81], [6.49, 8.96, 2.57], [10.45, 1.81, 1.73], [7.6, 8.1, 8.39], [0.56, 4.17, 1.86], [7.17, 10.4, 7.41], [9.18, 10.02, 2.34], [7.98, 1.6, 1.22], [0.06, 6.71, 7.26], [2.81, 7.94, 10.0], [3.04, 6.27, 8.0], [5.52, 1.35, 8.71], [2.18, 9.87, 1.21], [6.58, 9.55, 5.08], [5.24, 7.98, 7.37], [10.43, 2.39, 6.64], [9.28, 10.1, 5.45], [7.6, 3.31, 9.68], [9.93, 8.76, 9.14]]}}, "density": {"method": "The volume that VASP's r²SCAN+rVV10 gave after the learned potential's quench.", "known_error": "It was 4% from the measured density (root mean square) in 45 oxide glasses and dense films.", "g_per_cm3": 7.37}, "thermal_conductivity": {"method": "Calculated by the harmonic theory of Allen and Feldman, in r²SCAN+rVV10 without spin, by our plane-wave PAW DFT code. That relaxed the cell's atoms again at its volume, to 0.003 eV/Å, and found its force constants by perturbation theory, at 500 eV and Γ. They were interpolated to 4×4×4 wavevectors, with the long-ranged forces of the Born charges. A mode's diffusivity sums its couplings to the others by the heat flux, and we gave that sum's delta function a Gaussian's standard deviation of 1.3 meV, which is four spacings of the lower half of the modes. The modes have Bose–Einstein statistics, and the structure is frozen at every temperature. Anharmonicity, the long free paths of sound waves, any electrons' heat and a film's interfaces are left out.", "known_error": "It usually reads low, and it failed its check on films. For about 55 bulk oxide glasses at room temperature, it gave a median 0.8 of the measured value, and 0.65 to 1.1 for eight in ten. About a quarter of those were measured as diffusivities, which we multiplied by our own heat capacities. For 19 oxide and nitride films the median was 0.8 too, but that range was 0.5 to 1.6, and it predicted the changes between one laboratory's films no better than assuming none. In–Zn and In–Ga–Zn oxides read 0.45 to 0.75, and no oxide of Hf or Zr could be checked. Other temperatures are nearly unchecked, and the cold values can be much lower still, as Si₃N₄'s was at 100 K.", "at_300_k_w_per_m_k": 0.862, "along_x_y_and_z_at_300_k_w_per_m_k": [0.891, 0.811, 0.883], "by_temperature_w_per_m_k": {"100 K": 0.363, "150 K": 0.536, "200 K": 0.676, "250 K": 0.783, "300 K": 0.862, "400 K": 0.963, "500 K": 1.02, "600 K": 1.06}}, "dielectric_response": {"method": "Perturbation theory in r²SCAN+rVV10 by our DFT code, on a shifted 2×2×2 mesh, with the ions' part from the harmonic modes at Γ. One soft mode can dominate that part in a cell.", "known_error": "These weren't themselves checked against measurements. In 356 oxide cells both constants were a median 2% above those of a method in VASP, whose static constant erred by about 25% against measured oxides. That one was 1.6 to 1.8 times too high for five of nine films with much La or Zr, and only 0.4 to 0.6 of the four highest measured constants, those of Nb₂O₅, SrTa₂O₆, LaLuO₃ and a bismuth borate.", "electronic_dielectric_constant": 4.33, "static_dielectric_constant": 17.8, "mean_born_charges_e": {"Al": 2.86, "Hf": 4.73, "N": -2.79, "O": -2.33}}, "run_times": ["r²SCAN+rVV10 relaxation, perturbation theory with a field and Allen–Feldman sums in our DFT code (99 atoms): 648 s on 16 vCPUs (AMD EPYC)."]}